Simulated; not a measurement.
{"formula": "TlNpSnBr6", "space_group": "P-31c", "property": "relaxed structure and formation energy", "method": {"name": "r²SCAN+U (U = 1 eV on Np)", "program": "dft", "known_error": "On 18 oxides and halides of Np and Pu in our tests, each left out of the fit of its elements' energies, it missed measured formation enthalpies by 0.04 eV per atom on average, but, partly against estimated enthalpies, it put some halides 0.05 to 0.27 too low."}, "notes": ["A learned potential took the relaxation's first steps, and DFT finished it. No distortion of lower symmetry was looked for, except any that an order of spins or orbitals brings, so the crystal may be unstable against one.", "The values with spin–orbit coupling rest on a further run, with no atom moved and the spins started along c. All the others leave it out.", "The hull is built from a list of measured and predicted phases of these elements, in the same method. Most of those were relaxed by a learned potential and then loosely by DFT, which in a few left the potential's cell as it was.", "The energies of the metals with a U, and of O₂, F₂ and Cl₂, each have a shift that is fitted to measured formation enthalpies.", "In our tests on halides, partly against estimated enthalpies, the method favoured trivalent Np too much, by up to 0.25 eV per atom, which bears on the energy above the hull.", "Our list of phases has no other structure of this formula, so none was compared.", "The moments on neptunium are the spins alone, without the orbital moment, which opposes the spin and is usually as large or larger. The real moments on neptunium, and their order, may be quite different, or they may vanish.", "Neptunium has no stable isotope, so this crystal is radioactive.", "The formation energy isn't corrected for spin–orbit coupling.", "In our tests on NpO₂ and PuO₂, the gap in r²SCAN+U was 0.9 to 1.4 eV too narrow (against the measured gaps in McCleskey et al., J. Appl. Phys. 113, 013515, 2013).", "With spin–orbit coupling a gap in r²SCAN+U is usually too narrow, so it needn't be nearer the real one than the gap without.", "r²SCAN+U can choose the wrong magnetic order, or give one to a crystal that really has none."], "caution": "Some of these results are doubtful; see the notes after them.", "values": {"formation_energy_eV_per_atom": -1.354, "energy_above_hull_meV_per_atom": 36, "band_gap_eV": 2.72, "gap_is_direct": true, "least_direct_gap_eV": 2.72, "density_g_per_cm3": 4.88, "volume_Å3_per_atom": 39.31, "magnetic_order": "ferromagnetic", "kind_of_order_is_decided_in_this_method": false, "net_moment_μB_per_formula_unit": 4.0, "band_gap_with_spin_orbit_eV": 2.56, "dimensions_of_bonding": 3, "is_polar": false, "nearest_neighbours_Å": {"Np–Br": 2.91, "Sn–Br": 2.99, "Tl–Br": 3.34}, "neighbours": {"Tl": "6 Br at 3.34 Å [TlBr₆ octahedron]", "Np": "6 Br at 2.91 Å [NpBr₆ octahedron, angles 85 to 96°]", "Sn": "6 Br at 2.99 Å [SnBr₆ octahedron, angles 82 to 96°]", "Br": "1 Np at 2.91 Å, 1 Sn at 2.99 Å and 1 Tl at 3.34 Å"}, "lowest_mixture_of_other_formulas": [{"formula": "Tl2NpBr5", "space_group": "Pnma", "share_of_atoms": 0.444, "formation_energy_eV_per_atom": -1.516, "structure_is_by_analogy": true}, {"formula": "SnBr2", "space_group": "Pnma", "share_of_atoms": 0.333, "formation_energy_eV_per_atom": -0.831, "structure_is_from": "the Materials Project"}, {"formula": "NpBr3", "space_group": "P6_3/m", "share_of_atoms": 0.222, "formation_energy_eV_per_atom": -1.975, "structure_is_from": "the Materials Project"}], "energy_above_that_mixture_meV_per_atom": 36}, "structure": {"cell": {"a": 7.613, "c": 14.094}, "sites": [["Tl", "2b", 0, 0, 0], ["Np", "2c", "1/3", "2/3", 0.25], ["Sn", "2d", "2/3", "1/3", 0.25], ["Br", "12i", 0.0072, 0.3698, 0.1306]], "relaxed_in": "r²SCAN+U (U = 1 eV on Np)", "before_relaxation": {"source": "a calculated one from the Alexandria database", "space_group": "P-31c", "cell": {"a": 7.687, "c": 14.194}, "sites": [["Tl", "2b", 0, 0, 0], ["Np", "2c", "1/3", "2/3", 0.25], ["Sn", "2d", "2/3", "1/3", 0.25], ["Br", "12i", 0.0102, 0.3685, 0.1348]]}}, "notes_on_the_results": {"notes": ["Through its 6 Br, Tl shares corners with 6 Np and 6 Sn. Through its 6 Br, Np shares edges with 3 Sn, and corners with 6 Tl. Through its 6 Br, Sn shares edges with 3 Np, and corners with 6 Tl.", "The formation energy is relative to hcp Tl, Np's fitted energy, grey Sn and solid Br₂.", "The magnetic order is undecided, since the lowest states are too close to rank with confidence. The spins lie 7.6 Å or more apart and hardly couple, so they would be paramagnetic at all but the lowest temperatures.", "The gap depends on the order: in r²SCAN+U and on the same k-points, another state, with opposed spins and no net moment, has a gap that is 0.09 eV wider.", "Occupations of the f shells' natural orbitals, out of 1 for each spin, with U = 1 eV on Np: Np, majority 1.00 × 4, 0.04 × 2, 0.01 and minority 0.03 × 3, 0.01 × 3, 0.00. These 5f orbitals are found without spin–orbit coupling, which would mix them, so the real states are combinations of them.", "The electrons with a U may settle in several states, and this is the lowest that a search found in this cell.", "The band gap is direct, at Γ. Both edges of the gap belong to the majority spin."]}, "run_times": {"relaxation_and_ground_state": ["The learned potential PET-OMat, first guess at the structure, which DFT may not use (18 atoms): 11 s on 4 vCPUs (AMD EPYC).", "r²SCAN+U single point, 7 runs (18 atoms, spin-polarised): from 40 s (12 k-points, light settings) to 2.8 min (18 k-points) on 4 vCPUs (Intel Xeon), summing to 8.4 min.", "r²SCAN+U single point, 4 runs (36 atoms, spin-polarised, light settings): from 28 s (9 k-points) to 1.9 min (16 k-points) on 16 vCPUs, summing to 3.9 min.", "r²SCAN+U search for the lowest filling of the orbitals, 2 runs (18 atoms, 4 k-points, spin-polarised, light settings): 19 to 31 s each on 4 vCPUs (Intel Xeon).", "r²SCAN+U relaxation, 3 runs (18 atoms, spin-polarised): from 59 s to 2.1 min (both of those: 75 k-points, 2 steps) on 16 vCPUs (Intel Xeon), summing to 4.8 min.", "r²SCAN+U single point with band energies, 3 runs (18 atoms, spin-polarised): from 27 s (75 k-points, bands at 3 k-points) to 63 s (12 k-points, bands at 9 k-points) on 16 vCPUs, summing to 2.5 min.", "r²SCAN+U+SOC single point with band energies, 2 runs (18 atoms, 12 k-points): 3.3 min (bands at 9 k-points) and 9.0 min (with a search for the band edges over many further k-points) on 16 vCPUs (Intel Xeon).", "Together these used 6.9 vCPU-hours."]}}